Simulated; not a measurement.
{"material": "ScPtGa", "space_group": "Pnma (62)", "method": "Plane-wave PAW DFT in our DFT code, on a perfect, fully ordered crystal, which may really be disordered, or stable only at another pressure or temperature. The main method, r²SCAN, relaxed it at 0 K within its space group, and searched its primitive cell for a lower electronic or magnetic state. Its Fermi surface is in r²SCAN, PBEsol, LAK (the meta-GGA of Lebeda, Aschebrock and Kümmel), HSE06 and r²SCAN with spin–orbit coupling, all from that structure and any moments, with no further search. Spin–orbit coupling is left out unless it's named. The interpolated bands were cut into sheets at a row of energies, for a thermal mean at 295 K, and Chambers's formula was summed over the electrons' semiclassical orbits on them, without magnetic breakdown. Except in any section on phonons, the scattering isn't calculated. Every state is assumed to have either the same mean free path λ or the same relaxation time, whose size then cancels from the weak-field Hall coefficient. In r²SCAN, PBEsol, LAK, HSE06 and r²SCAN with spin–orbit coupling the sheets are the program's coarser ones, since the run with the usual ones failed. The Hall tensors for assumed scattering in r²SCAN, PBEsol, LAK, HSE06 and r²SCAN with spin–orbit coupling, at 295 K, and any bands' parts of them, come instead from further runs, in which our own code summed the weak-field limit of Chambers's formula over the sheets' triangles, with no orbits. Those sheets were cut at the usual accuracy, though in r²SCAN, PBEsol, LAK, HSE06 and r²SCAN with spin–orbit coupling without the program's optional refinement.", "definitions": "The Hall tensor R is that of E = (R B) × J, and is negative for electrons. Its mean is a third of its trace. The Hall density is 1/|eR|, from that mean, and counts the carriers only for a single round pocket. ρλ is the resistivity times an equal path, and its mean is that of the mean conductivity. The Hall mobility is the size of the mean R over the mean resistivity, so in an anisotropic metal it mixes directions. It's left out where the anisotropy is extreme, or puts it above the mobility for every choice of axes. The ballistic conductance is per area of the named plane. x lies along a, y in the plane of a and b, and z at right angles to both.", "tests": "Our tests, as shares of a Hall tensor's largest component (or of 0.5e-10 m³/C, if that is more), for assumed scattering: in the main method, finer meshes and sheets moved about 4,000 metals' tensors at 0 K by a median 0.3%, about one in 100 by over 10%, and the worst by 56%. Our own sum over the triangles stands in for the orbits where the usual sheets failed, where ρλ differs over tenfold between directions, or where the tensors at 0 and 295 K lie very far apart. In PBEsol, VASP with BoltzTraP2 repeated 131 cells of up to 8 atoms within a median 2.5% for equal paths and 5% for equal times, though a tenth were over about 20% off, and the worst 73%. The finer settings moved the mean transverse magnetoresistance at 100 T nm by a median 0.3% of itself and up to 20%, where it's over 0.001%. HSE06's k-mesh is twice as coarse as the others', and neither it nor the phonons' meshes were tested.", "lab_check": "Our Hall coefficients missed their lab check, which was fixed beforehand for equal paths. In 15 nonmagnetic compounds at room temperature, two of them silicides and none an aluminide, the main method's differed from the measured ones by a median 59%, with one sign wrong, and 5 of 14 elements' signs were wrong too. For equal times the compounds' differed by 57%, with no sign wrong. With the phonons' own scattering they differed by 39%, with no sign wrong, in the 14 that gave a value. Most of the measurements are of films or were read off figures, and three doubtful ones were left out. Other studies of three of our worst misses, which we looked for only afterwards, differ from those used by up to tenfold and lie nearer to ours, so these figures may overstate our errors up to twofold.", "series": ["Crystals in Pnma with 4 Ga, 4 Pt and 4 X in the primitive cell: Hall coefficients", "Crystals in Pnma with 4 Pt, 4 Sc and 4 X in the primitive cell: Hall coefficients"], "doubts": ["Some of these results are doubtful; see the notes after them."], "with_the_phonons'_scattering": "Its phonons weren't calculated, so its stability is unchecked too.", "Hall_coefficient_at_295_K_for_assumed_scattering_1e-10_m3_C": {"r²SCAN": {"equal_mean_free_paths": {"field along a": 3.28, "field along b": -0.169, "field along c": -0.775, "mean": 0.78}, "equal_relaxation_times": {"field along a": 5.48, "field along b": 1.85, "field along c": 1.07, "mean": 2.8}}, "PBEsol": {"equal_mean_free_paths": {"field along a": 3.21, "field along b": -0.138, "field along c": -0.779, "mean": 0.765}, "equal_relaxation_times": {"field along a": 5.06, "field along b": 1.73, "field along c": 0.88, "mean": 2.56}}, "LAK": {"equal_mean_free_paths": {"field along a": 3.28, "field along b": -0.18, "field along c": -0.682, "mean": 0.807}, "equal_relaxation_times": {"field along a": 5.75, "field along b": 1.94, "field along c": 1.25, "mean": 2.98}}, "HSE06": {"equal_mean_free_paths": {"field along a": 3.28, "field along b": -0.056, "field along c": -0.315, "mean": 0.969}, "equal_relaxation_times": {"field along a": 5.93, "field along b": 1.99, "field along c": 1.46, "mean": 3.12}}, "r²SCAN with spin–orbit coupling": {"equal_mean_free_paths": {"field along a": 3.6, "field along b": -0.43, "field along c": -0.628, "mean": 0.847}, "equal_relaxation_times": {"field along a": 6.28, "field along b": 2.13, "field along c": 1.29, "mean": 3.23}}}, "its_mean_for_equal_paths": {"sign": "All 5 methods with a value have it positive, though they share that assumption.", "range_across_methods_1e-10_m3_C": 0.204, "as_percent_of_their_mean_size": 24.0}, "from_that_mean": {"r²SCAN": {"sign": "as of holes", "Hall_density_1e22_per_cm3": 8.01, "Hall_density_per_atom": 1.38, "Hall_mobility_for_each_nm_of_path_cm2_V_s": 0.576}, "PBEsol": {"sign": "as of holes", "Hall_density_1e22_per_cm3": 8.16, "Hall_density_per_atom": 1.41, "Hall_mobility_for_each_nm_of_path_cm2_V_s": 0.573}, "LAK": {"sign": "as of holes", "Hall_density_1e22_per_cm3": 7.73, "Hall_density_per_atom": 1.34, "Hall_mobility_for_each_nm_of_path_cm2_V_s": 0.588}, "HSE06": {"sign": "as of holes", "Hall_density_1e22_per_cm3": 6.44, "Hall_density_per_atom": 1.11, "Hall_mobility_for_each_nm_of_path_cm2_V_s": 0.697}, "r²SCAN with spin–orbit coupling": {"sign": "as of holes", "Hall_density_1e22_per_cm3": 7.37, "Hall_density_per_atom": 1.27, "Hall_mobility_for_each_nm_of_path_cm2_V_s": 0.577}}, "by_band_in_r²SCAN_for_equal_paths": {"about": "The bands near the Fermi level, upwards in energy, but for those with next to no part. Two that a screw axis sticks together on a face of the zone count as one.", "bands": [{"percent_of_the_conductivity": 12.3, "part_of_the_mean_Hall_coefficient_1e-10_m3_C": 1.22}, {"percent_of_the_conductivity": 40.7, "part_of_the_mean_Hall_coefficient_1e-10_m3_C": 1.69}, {"percent_of_the_conductivity": 38.4, "part_of_the_mean_Hall_coefficient_1e-10_m3_C": -1.15}, {"percent_of_the_conductivity": 8.6, "part_of_the_mean_Hall_coefficient_1e-10_m3_C": -0.982}]}, "magnetoresistance": {"about": "The rise of the resistivity in a field, in % and to no finer than 0.001, for equal paths. It depends only on the field times the path. A mean is over fields and currents along x, y and z. These values have no lab check.", "transverse_mean": {"r²SCAN": {"100 T nm": 2.2, "1000 T nm": 50.0}, "PBEsol": {"100 T nm": 2.2, "1000 T nm": 49.0}, "LAK": {"100 T nm": 2.3, "1000 T nm": 50.0}, "HSE06": {"100 T nm": 2.4, "1000 T nm": 50.0}, "r²SCAN with spin–orbit coupling": {"100 T nm": 2.3, "1000 T nm": 54.0}}, "longitudinal_mean": {"r²SCAN": {"100 T nm": 0.95, "1000 T nm": 16.0}, "PBEsol": {"100 T nm": 0.94, "1000 T nm": 16.0}, "LAK": {"100 T nm": 0.95, "1000 T nm": 16.0}, "HSE06": {"100 T nm": 0.94, "1000 T nm": 15.0}, "r²SCAN with spin–orbit coupling": {"100 T nm": 0.74, "1000 T nm": 13.0}}, "in_r²SCAN_at_100_T_nm": {"field along x": {"current along x": 0.39, "current along y": 0.87, "current along z": 4.4}, "field along y": {"current along x": 0.96, "current along y": 0.87, "current along z": 2.4}, "field along z": {"current along x": 2.0, "current along y": 2.9, "current along z": 1.6}}}, "Fermi_surface": {"r²SCAN": {"rho_lambda_1e-16_ohm_m2": {"along a": 9.64, "along b": 13.5, "along c": 22.9, "mean": 13.5}, "mean_speed_1e5_m_s": 5.97, "ballistic_conductance_1e15_S_m2": {"(001)": 0.388, "(100)": 0.646, "(010)": 0.534, "(110)": 0.613, "(101)": 0.594, "(011)": 0.508, "(111)": 0.58}}, "PBEsol": {"rho_lambda_1e-16_ohm_m2": {"along a": 9.47, "along b": 13.1, "along c": 23.3, "mean": 13.4}, "mean_speed_1e5_m_s": 5.51, "ballistic_conductance_1e15_S_m2": {"(001)": 0.387, "(100)": 0.658, "(010)": 0.545, "(110)": 0.623, "(101)": 0.6, "(011)": 0.518, "(111)": 0.589}}, "LAK": {"rho_lambda_1e-16_ohm_m2": {"along a": 9.78, "along b": 13.7, "along c": 22.9, "mean": 13.7}, "mean_speed_1e5_m_s": 6.15, "ballistic_conductance_1e15_S_m2": {"(001)": 0.387, "(100)": 0.636, "(010)": 0.526, "(110)": 0.603, "(101)": 0.588, "(011)": 0.501, "(111)": 0.571}}, "HSE06": {"rho_lambda_1e-16_ohm_m2": {"along a": 9.85, "along b": 14.4, "along c": 22.4, "mean": 13.9}, "mean_speed_1e5_m_s": 7.23, "ballistic_conductance_1e15_S_m2": {"(001)": 0.387, "(100)": 0.628, "(010)": 0.506, "(110)": 0.593, "(101)": 0.585, "(011)": 0.485, "(111)": 0.561}}, "r²SCAN with spin–orbit coupling": {"rho_lambda_1e-16_ohm_m2": {"along a": 10.1, "along b": 14.6, "along c": 27.4, "mean": 14.7}, "mean_speed_1e5_m_s": 5.58, "ballistic_conductance_1e15_S_m2": {"(001)": 0.333, "(100)": 0.607, "(010)": 0.499, "(110)": 0.571, "(101)": 0.553, "(011)": 0.464, "(111)": 0.537}}}, "at_0_K": {"Hall_coefficient_1e-10_m3_C": {"r²SCAN": {"equal_mean_free_paths": {"field along a": 3.38, "field along b": -0.147, "field along c": -0.889, "mean": 0.78}, "equal_relaxation_times": {"field along a": 5.47, "field along b": 1.84, "field along c": 1.05, "mean": 2.79}}}, "largest_change_of_a_component_with_finer_meshes_and_sheets_in_r²SCAN": {"equal_mean_free_paths": {"1e-10_m3_C": 0.001, "percent_of_the_largest_component": 0.0}, "equal_relaxation_times": {"1e-10_m3_C": 0.003, "percent_of_the_largest_component": 0.1}}}, "copper_calculated_likewise": {"Hall_coefficient_at_295_K_1e-10_m3_C": {"with_the_phonons'_scattering": {"r²SCAN": -0.399, "PBEsol": -0.389, "RPBE": -0.477}, "equal_mean_free_paths": {"r²SCAN": -0.357, "PBEsol": -0.358, "LAK": -0.35, "HSE06": -0.375}, "equal_relaxation_times": {"r²SCAN": -0.452, "PBEsol": -0.453, "LAK": -0.444, "HSE06": -0.472}}, "transverse_magnetoresistance_at_100_T_nm_percent": {"r²SCAN": 0.027, "PBEsol": 0.027, "LAK": 0.027, "HSE06": 0.028}}, "structure_in_r²SCAN": {"conventional_cell": {"lengths_A": [6.3662, 4.3359, 7.506], "angles_deg": [90.0, 90.0, 90.0]}, "primitive_vectors_A": [[6.3662, 0.0, 0.0], [0.0, 4.3359, 0.0], [0.0, 0.0, 7.506]], "fractional_sites": [["Sc", 0.0103, 0.25, 0.2071], ["Sc", 0.4897, 0.75, 0.7071], ["Sc", 0.9897, 0.75, 0.7929], ["Sc", 0.5103, 0.25, 0.2929], ["Pt", 0.2674, 0.25, 0.9072], ["Pt", 0.2326, 0.75, 0.4072], ["Pt", 0.7326, 0.75, 0.0928], ["Pt", 0.7674, 0.25, 0.5928], ["Ga", 0.1855, 0.25, 0.5781], ["Ga", 0.3145, 0.75, 0.0781], ["Ga", 0.8145, 0.75, 0.4219], ["Ga", 0.6855, 0.25, 0.9219]]}, "notes_on_the_results": {"doubts": ["In HSE06 the program warned of a possible lower state, with a gap or unpaired spins, though true metals can get that warning too. None was searched for.", "For a field along at least one axis, the Hall coefficient's sign depends on the scattering.", "In r²SCAN its bands' parts of the mean Hall coefficient for equal paths nearly cancel, so unequal scattering could change even its sign.", "In r²SCAN its ρλ differs 2.4-fold between directions, so a polycrystal's Hall coefficient can lie far from this mean."]}, "run_times": ["r²SCAN relaxation of the crystal, with a search for lower electronic states, in our DFT code (12 atoms): 296 s on 32 vCPUs (AMD EPYC).", "r²SCAN Fermi sheets at 295 K, with their orbits in a magnetic field, in our DFT code, in which at least one calculation stopped for want of memory: 152 s on 16 vCPUs (AMD EPYC).", "r²SCAN Fermi sheets at 295 K, with their orbits in a magnetic field, in our DFT code (12 atoms): 62 s on 16 vCPUs (AMD EPYC).", "r²SCAN Fermi sheets at 0 K, with their orbits in a magnetic field, in our DFT code, 2 runs (12 atoms): 35 to 91 s each on 16 vCPUs (AMD EPYC, AMD EPYC 9R45).", "PBEsol Fermi sheets at 295 K, with their orbits in a magnetic field, in our DFT code, in which at least one calculation stopped for want of memory: 102 s on 16 vCPUs (Intel Xeon).", "PBEsol Fermi sheets at 295 K, with their orbits in a magnetic field, in our DFT code (12 atoms): 55 s on 16 vCPUs (Intel Xeon).", "LAK Fermi sheets at 295 K, with their orbits in a magnetic field, in our DFT code, in which at least one calculation stopped for want of memory: 245 s on 16 vCPUs (AMD EPYC 9755).", "LAK Fermi sheets at 295 K, with their orbits in a magnetic field, in our DFT code (12 atoms): 108 s on 16 vCPUs (Intel Xeon).", "HSE06 Fermi sheets at 295 K, with their orbits in a magnetic field, in our DFT code, in which at least one calculation stopped for want of memory: 150 s on 16 vCPUs (AMD EPYC 9R45).", "HSE06 Fermi sheets at 295 K, with their orbits in a magnetic field, in our DFT code (12 atoms): 64 s on 16 vCPUs (AMD EPYC).", "r²SCAN with spin–orbit coupling Fermi sheets at 295 K, with their orbits in a magnetic field, in our DFT code, in which at least one calculation stopped for want of memory: 499 s on 16 vCPUs (Intel Xeon).", "r²SCAN with spin–orbit coupling Fermi sheets at 295 K, with their orbits in a magnetic field, in our DFT code (12 atoms): 92 s on 16 vCPUs (AMD EPYC).", "r²SCAN Fermi sheets at 295 K, for the sum over their triangles, in our DFT code (12 atoms): 47 s on 16 vCPUs (AMD EPYC).", "PBEsol Fermi sheets at 295 K, for the sum over their triangles, in our DFT code (12 atoms): 124 s on 16 vCPUs (Intel Xeon).", "LAK Fermi sheets at 295 K, for the sum over their triangles, in our DFT code (12 atoms): 130 s on 16 vCPUs (AMD EPYC).", "HSE06 Fermi sheets at 295 K, for the sum over their triangles, in our DFT code (12 atoms): 134 s on 16 vCPUs (AMD EPYC).", "r²SCAN with spin–orbit coupling Fermi sheets at 295 K, for the sum over their triangles, in our DFT code (12 atoms): 302 s on 16 vCPUs (Intel Xeon)."]}